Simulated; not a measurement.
{"formula": "Gd3CoAlS7", "space_group": "P6_3", "property": "a calculation that gave no result", "of": {"calculation": "a Mössbauer calculation", "settings": {"element": "Gd"}}, "method": {"name": "a Mössbauer calculation, for the crystal as relaxed in r²SCAN", "program": "dft"}, "notes": ["The remaining notes are on the crystal's structure and ground state.", "r²SCAN can choose the wrong magnetic order, or give one to a crystal that really has none."], "caution": "The crystal's structure or ground state is in some doubt; see the notes after the results.", "structure": {"cell": {"a": 9.683, "c": 6.156}, "sites": [["Gd", "6c", 0.154, 0.377, 0], ["Co", "2a", 0, 0, 0.3243], ["Al", "2b", "1/3", "2/3", 0.4249], ["S", "2b", "1/3", "2/3", 0.7867], ["S", "6c", 0.0919, 0.5698, 0.2732], ["S", "6c", 0.0998, 0.2334, 0.5886]], "relaxed_in": "r²SCAN", "starting_structure": "a calculated one from the Open Quantum Materials Database"}, "ground_state": {"method": "r²SCAN", "program": "dft", "energy_above_hull_meV_per_atom": 21, "magnetic_order": "ferrimagnetic", "kind_of_order_is_decided_in_this_method": false}, "notes_on_the_results": {"notes": ["The electrons settled in another state when they were calculated again.", "The remaining notes are on the crystal's structure and ground state.", "The magnetic order is undecided, since the lowest states are too close to rank with confidence.", "In its magnetic order, a distortion shifts atoms by up to 0.02 Å, which is averaged out in the structure that is given.", "Without a U, the gap in r²SCAN of a compound with moments on an open d shell can be several times too narrow."]}, "run_times": {"this_calculation": ["r²SCAN single point with electric field gradients, 2 runs (24 atoms, 288 k-points, spin-polarised): 6.6 to 9.7 min each on 16 vCPUs (AMD EPYC)."]}}